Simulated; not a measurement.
{"formula": "CaLaPd2P2", "space_group": "P-3m1", "property": "Bader charges", "method": {"name": "r²SCAN, with Bader's analysis of the density", "program": "our DFT code", "known_error": "In our tests on over 100 crystals, our DFT code's and VASP's mean charges of an element differed by 0.01 e in the median, and by about 0.3 e at most, in perchlorates, where our DFT code's match a calculation with all the electrons."}, "notes": ["A Bader charge is not an oxidation state: in a salt it's usually smaller, and in an alloy it also counts how the atoms share the space.", "Our own script averages the atoms' charges, and gives any maximum of the density on a bond between two like atoms of a non-metal or metalloid to those atoms.", "Electrons between the atoms, as in an electride, count as an atom's unless the density has a maximum there."], "values": {"mean_charges_e": {"Ca": 1.45, "La": 1.68, "Pd": -0.58, "P": -0.99}, "mean_basin_volumes_Å3": {"Ca": 13.4, "La": 20.7, "Pd": 21.5, "P": 22.8}}, "structure": {"cell": {"a": 4.176, "c": 8.125}, "sites": [["Ca", "1a", 0, 0, 0], ["La", "1b", 0, 0, 0.5], ["Pd", "2d", "1/3", "2/3", 0.2403], ["P", "2d", "1/3", "2/3", 0.7488]], "relaxed_in": "r²SCAN", "starting_structure": "a calculated one from the Alexandria database"}, "ground_state": {"method": "r²SCAN", "program": "our DFT code", "energy_above_hull_meV_per_atom": 0, "magnetic_order": "none"}, "run_times": {"this_property": ["Our DFT code, r²SCAN single point with Bader charges (6 atoms, 882 k-points): 14 s on 4 vCPUs (AMD EPYC)."]}}